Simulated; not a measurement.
{"formula": "Hf3Ti2In4", "space_group": "C2/m", "property": "relaxed structure and formation energy", "method": {"name": "r²SCAN", "program": "dft", "known_error": "On alloys and other crystals with few anions or none in our tests, it missed measured formation enthalpies by 0.05 eV per atom and volumes by 1.5% on average. Its competing phases and elements may have used any of our builds. Put on one zero, their energies agreed within 0.13 meV per atom in nine of ten, but about one magnetic run in fifty ended in another state."}, "notes": ["A learned potential took the relaxation's first steps, and DFT finished it. No distortion of lower symmetry was looked for, except any that an order of spins or orbitals brings, so the crystal may be unstable against one.", "The values with spin–orbit coupling rest on a further run, with no atom moved and the spins started along c. All the others leave it out.", "The hull is built from a list of measured and predicted phases of these elements, in the same method. Most of those were relaxed by a learned potential and then loosely by DFT, which in a few left the potential's cell as it was.", "In our tests the cohesive energies of 22 transition metals missed by 0.4 eV per atom on average, and a compound carries its elements' errors in proportion.", "The states at the Fermi level are averaged over about 0.1 eV.", "A label such as Hf1 counts that element's sites, in the structure's order.", "The formation energy is relative to hcp Hf, ω-Ti (lower in r²SCAN than its usual form) and tetragonal In.", "Our list of phases has no other structure of this formula, so none was compared.", "r²SCAN can give a metal moments that are too large, or that the real one lacks, and can choose the wrong order."], "values": {"formation_energy_eV_per_atom": -0.215, "energy_above_hull_meV_per_atom": 37, "cohesive_energy_eV_per_atom": 4.44, "band_gap_eV": 0.0, "states_at_fermi_level_per_eV_per_atom": 0.5, "unenhanced_sommerfeld_coefficient_mJ_per_K2_per_mol_of_atoms": 1.18, "density_g_per_cm3": 9.74, "volume_Å3_per_atom": 20.66, "magnetic_order": "antiferromagnetic", "kind_of_order_is_decided_in_this_method": true, "net_moment_μB_per_formula_unit": 0.0, "formation_energy_with_spin_orbit_eV_per_atom": -0.219, "band_gap_with_spin_orbit_eV": 0.0, "states_at_fermi_level_with_spin_orbit_per_eV_per_atom": 0.5, "dimensions_of_bonding": 3, "is_polar": false, "nearest_neighbours_Å": {"Ti–In": 2.97, "Hf–In": 3.02, "Hf–Ti": 3.02}, "neighbours": {"Hf1": "8 In (4 at 3.02, 2 at 3.11 and 2 at 3.18 Å) and 4 Ti at 3.02 Å [cuboctahedron]", "Hf2": "3 Ti (2 at 3.04 and 1 at 3.36 Å), 6 In at 3.05 to 3.19 Å and 3 Hf (2 at 3.08 and 1 at 3.16 Å) [cuboctahedron]", "Ti": "7 In at 2.97 to 3.21 Å and 5 Hf (2 at 3.02, 2 at 3.04 and 1 at 3.36 Å) [cuboctahedron]", "In1": "3 Ti (2 at 2.97 and 1 at 3.18 Å), 3 In (2 at 3.04 and 1 at 3.39 Å) and 6 Hf at 3.05 to 3.18 Å [cuboctahedron]", "In2": "4 Hf (2 at 3.02, 1 at 3.11 and 1 at 3.19 Å), 4 Ti (2 at 3.02, 1 at 3.10 and 1 at 3.21 Å) and 4 In at 3.04 Å [cuboctahedron]"}, "lowest_mixture_of_other_formulas": [{"formula": "Hf2TiIn3", "space_group": "Cmmm", "share_of_atoms": 0.5, "formation_energy_eV_per_atom": -0.262, "structure_is_from": "Alexandria"}, {"formula": "Hf3Ti2In3", "space_group": "P6_3/mcm", "share_of_atoms": 0.444, "formation_energy_eV_per_atom": -0.24, "structure_is_by_analogy": true}, {"formula": "TiIn", "space_group": "P4/mmm", "share_of_atoms": 0.056, "formation_energy_eV_per_atom": -0.263, "structure_is_from": "the Materials Project"}], "energy_above_that_mixture_meV_per_atom": 37}, "structure": {"cell": {"a": 9.846, "b": 4.075, "c": 9.755, "beta": 108.2}, "sites": [["Hf", "2a", 0, 0, 0], ["Hf", "4i", 0.3313, 0, 0.4364], ["Ti", "4i", 0.336, 0, 0.7819], ["In", "4i", 0.0045, 0, 0.3275], ["In", "4i", 0.3328, 0, 0.11]], "relaxed_in": "r²SCAN", "before_relaxation": {"source": "a calculated one from the Alexandria database", "space_group": "C2/m", "cell": {"a": 9.801, "b": 4.24, "c": 9.387, "beta": 105.77}, "sites": [["Hf", "2a", 0, 0, 0], ["Hf", "4i", 0.3281, 0, 0.4383], ["Ti", "4i", 0.3453, 0, 0.7734], ["In", "4i", 0.0004, 0, 0.3324], ["In", "4i", 0.3282, 0, 0.1072]]}}, "run_times": {"relaxation_and_ground_state": ["The learned potential PET-MAD, first guess at the structure, which DFT may not use (9 atoms): 15 s on 4 vCPUs (AMD EPYC).", "r²SCAN single point, 2 runs (9 atoms): 14 s (48 k-points, spin-polarised) and 15 s (240 k-points, light settings) on 4 vCPUs (AMD EPYC).", "r²SCAN single point, 28 runs (spin-polarised): from 14 s (9 atoms, 288 k-points, light settings) to 2.5 min (18 atoms, 288 k-points) on 16 vCPUs, summing to 17 min.", "r²SCAN relaxation, 3 runs (spin-polarised): from 41 s (9 atoms, 200 k-points, 7 steps) to 2.4 min (18 atoms, 112 k-points, 8 steps) on 16 vCPUs (AMD EPYC), summing to 5.0 min.", "r²SCAN single point with band energies (18 atoms, 288 k-points, bands at 346 k-points, spin-polarised): 3.6 min on 16 vCPUs (AMD EPYC).", "r²SCAN single point with density of states (18 atoms, 72 k-points, 576-point k-mesh for the density of states, spin-polarised): 89 s on 16 vCPUs (AMD EPYC).", "r²SCAN+SOC single point with density of states (18 atoms, 72 k-points, 576-point k-mesh for the density of states): 7.2 min on 16 vCPUs (Intel Xeon).", "Together these used 9.3 vCPU-hours."]}}